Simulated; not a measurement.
{"formula": "Nb2Cr", "space_group": "I4/mmm", "property": "electric field gradients and quadrupole couplings", "method": {"name": "r²SCAN", "program": "dft", "known_error": "In our tests on 74 crystals, none a known magnet or with a U, 83 quadrupole couplings lay typically 10% from the measured ones, but small ones can be far off, and in four salts with nearly degenerate d orbitals Fe's Mössbauer splittings were mostly 1.6 to 3 times too large."}, "notes": ["The gradients are for atoms at rest. Vzz is the tensor's principal value of largest size. A coupling is the size of eQVzz/h, for the isotope's tabulated quadrupole moment Q (Stone, IAEA, INDC(NDS)-0833, 2021).", "The gradients are those of the magnetic state, whose order, uneven filling of the orbitals or slight distortion can give a site a gradient or an asymmetry that the structure's symmetry forbids. Where it makes a site's atoms differ, the largest is given. An NQR line leaves out the hyperfine field of that order, which would split it.", "The remaining notes are on the crystal's structure and ground state.", "r²SCAN puts the magnetic metals Cr, Fe and Co too low in energy beside many of their compounds, so one that has been made can seem unstable, most of all where that element is among its competing phases."], "caution": "Some of these results are doubtful; see the notes after them.", "structure": {"cell": {"a": 3.13, "c": 9.735}, "sites": [["Nb", "4e", 0, 0, 0.3443], ["Cr", "2a", 0, 0, 0]], "relaxed_in": "r²SCAN", "starting_structure": "a guess, made by putting other elements into a known structure and scaling its cell"}, "values": {"sites": {"Nb": {"Vzz_1e21_V_per_m2": -0.06, "asymmetry": 0.0, "Vzz_axis": "along c", "isotope": "93Nb", "quadrupole_coupling_size_MHz": 0.477, "highest_NQR_line_MHz": 0.08}, "Cr": {"Vzz_1e21_V_per_m2": 0.15, "asymmetry": 0.0, "isotope": "53Cr", "quadrupole_coupling_size_MHz": 0.562, "highest_NQR_line_MHz": 0.281}}}, "ground_state": {"method": "r²SCAN", "program": "dft", "energy_above_hull_meV_per_atom": 141, "magnetic_order": "ferromagnetic"}, "notes_on_the_results": {"notes": ["By Löwdin's projections, Nb's d orbitals hold 4.33 electrons, and dxy + dx²−y² − (dxz + dyz)/2 − dz² is −0.01, with z along the axis of Vzz. These counts move charge from anions to cations, so they compare only between sites with like neighbours, and to about 0.03 electron. A positive imbalance makes Vzz more positive, but uneven p orbitals, which aren't counted, often outweigh it.", "At Cr, a coarser mesh of k-points may change the gradient by up to a quarter, or by 0.04 × 10²¹ V/m² where it is small.", "The remaining notes are on the crystal's structure and ground state.", "DFT often gives a metal weak moments that the real one lacks, so this one's may not be real."]}, "run_times": {"this_property": ["r²SCAN single point with electric field gradients, 2 runs (3 atoms, spin-polarised): 22 s (9,000 k-points) and 43 s (21,600 k-points) on 16 vCPUs (AMD EPYC).", "r²SCAN single point (3 atoms, 4,608 k-points, spin-polarised): 28 s on 4 vCPUs (AMD EPYC).", "Together these used 19 vCPU-minutes."]}}